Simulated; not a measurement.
{"formula": "NiV2Se4", "space_group": "C2/m", "property": "plasma frequency and Fermi velocity", "method": {"name": "r²SCAN", "program": "The DFT code and BoltzTraP2 26.3.1", "known_error": "In our tests on 28 metals, its plasma frequencies missed the measured ones by 13% in the median and were mostly too high, most of all in the magnets Fe and FeSn, at 1.7 and 2.6 times the measured."}, "notes": ["BoltzTraP2 interpolated the bands from 590 irreducible k-points. The sums over the Fermi surface are at 300 K, without spin–orbit coupling. The plasma frequency is Drude's, unscreened. All electrons are taken to have one mean free path λ, which isn't calculated. Correlations that make electrons heavier are left out.", "These are the figures of the magnetic order that is given, and can change much with that order.", "The remaining notes are on the crystal's structure and ground state.", "r²SCAN can give a metal moments that are too large, or that the real one lacks, and can choose the wrong order."], "caution": "Some of these results are doubtful; see the notes after them.", "structure": {"cell": {"a": 13.004, "b": 3.636, "c": 6.202, "beta": 116.37}, "sites": [["Ni", "2a", 0, 0, 0], ["V", "4i", 0.2585, 0, 0.2992], ["Se", "4i", 0.112, 0, 0.4474], ["Se", "4i", 0.3647, 0, 0.0211]], "relaxed_in": "r²SCAN", "starting_structure": "a measured one from the Crystallography Open Database"}, "values": {"plasma_frequency_eV": 0.23, "rms_fermi_velocity_1e5_m_per_s": 0.9, "resistivity_times_mean_free_path_1e-16_ohm_m2": 887, "lowest_plasma_frequency_eV": 0.2, "highest_plasma_frequency_eV": 0.27, "resistivity_times_mean_free_path_along_best_axis_1e-16_ohm_m2": 682, "resistivity_times_mean_free_path_along_worst_axis_1e-16_ohm_m2": null}, "ground_state": {"method": "r²SCAN", "program": "dft", "energy_above_hull_meV_per_atom": 15, "magnetic_order": "antiferromagnetic"}, "notes_on_the_results": {"notes": ["The plasma frequency is 0.27 eV at 11° from c, 0.21 along b and 0.20 at 11° from the normal to the bc plane, with a root mean square of 0.23.", "The resistivity times λ is 682 × 10⁻¹⁶ Ω m² at 8° from c, 953 along b and 1200 at 8° from the normal to the bc plane, with a harmonic mean of 887. A product of over 999 isn't given as a value, since it is only rough, and the k-mesh's noise can make it far too low.", "In this method it has few carriers, whose number rests on a slight overlap of the bands, so these figures are only rough.", "The remaining notes are on the crystal's structure and ground state.", "Its volume ends 8% larger than in the measured structure from which it began, which is beyond the usual error.", "Learned potentials relaxed some other structures of this formula and put them higher, and DFT didn't calculate them, so one may still be lower.", "In its magnetic order, a distortion shifts atoms by up to 0.02 Å, which is averaged out in the structure that is given.", "The ground state's bands, in r²SCAN, touch or overlap only slightly, and that functional can close a real gap."]}, "run_times": {"this_property": ["r²SCAN single point with band energies, 5 runs (14 atoms, 324 k-points, spin-polarised): from 2.5 min (bands at 320 k-points) to 7.3 min (bands at 590 k-points) on 16 vCPUs, summing to 24 min.", "BoltzTraP2, band interpolation and Boltzmann transport, 3 runs (14 atoms, 10 bands): from 4 s (80 irreducible k-points) to 4 s (590 irreducible k-points) on 4 vCPUs (AMD EPYC), summing to 12 s.", "Together these used 6.4 vCPU-hours."]}}